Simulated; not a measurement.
{"formula": "SrZrN2", "space_group": "R-3m", "property": "band gap's change with temperature", "method": {"name": "the non-adiabatic theory of Allen, Heine and Cardona, with r²SCAN's electrons and harmonic phonons from displaced atoms in a supercell, and a learned potential's thermal expansion", "program": "VASP 6.6.1, with our DFT code for the Born charges, the electronic permittivity and the expansion's effect on the gap; UPET 0.3.1 for the learned potentials; phonopy 4.13.0 to test the phonons; and our own scripts for the force constants, the longest polar waves, Fröhlich's estimate and the expansion", "known_error": "In our tests on tetrahedral group IV, III–V and II–VI semiconductors, 12 slopes near 300 K were typically 12% off measurement, mostly too gentle, and 15 zero-point shifts 40% off (most against the values in Miglio et al., arXiv:2011.12765), mostly too large in size, but other crystals may err far more: in LiH the method missed nearly all of the gap's measured fall from 0 to 300 K."}, "notes": ["Each shift, and each change of the cell, is from the static crystal, whose atoms are at rest. A band edge's shift is positive upward in energy. The edges' wave vectors are the ground state's, and a real or warm crystal may order its valleys otherwise. Excitons, spin–orbit coupling and the phonons' anharmonicity are left out.", "The thermal expansion is by the quasi-harmonic approximation to first order, in the learned potential PET-OMAD, on a structure that the potential relaxed and DFT didn't. Its strains are put on the cell that is given, and DFT gives their effect on the gap.", "Such potentials' expansions are typically 10 to 20% off measurement, and sometimes far more, and they often err on which axis expands more.", "The phonons were calculated in one supercell, of 108 atoms and with one wave vector for its electrons, and interpolated to a mesh of 24×24×24, with a correction for longer polar waves.", "A broadening of the levels by 20 meV leaves the polar phonons' part of the slope unsure by about 20%, and usually too steep.", "Fröhlich's binding, αħω, is what the field of the polar phonons alone would give a carrier at its band edge, and is only for comparison. Its mass is the square of the mean of √m over directions and over the edge's bands, a polar phonon's energy from the edge.", "A band edge's k is in the reciprocal vectors of the cell that is given.", "The gap at 300 K is the ground state's gap plus the shift, so it has that gap's error."], "values": {"slope_at_300_K_meV_per_K": 0.77, "zero_point_shift_meV": -66, "shift_at_300_K_meV": 132, "change_from_0_to_300_K_meV": 198, "band_gap_at_300_K_in_r²SCAN_eV": 0.76, "by_vibrations_at_a_fixed_lattice": {"slope_at_300_K_meV_per_K": 0.72, "zero_point_shift_meV": -76, "shift_at_300_K_meV": 112}, "by_thermal_expansion": {"slope_at_300_K_meV_per_K": 0.05, "zero_point_shift_meV": 9, "shift_at_300_K_meV": 20}, "valence_edge_at_a_fixed_lattice": {"at": "Γ", "slope_at_300_K_meV_per_K": -0.33, "zero_point_shift_meV": 61, "shift_at_300_K_meV": -33}, "conduction_edge_at_a_fixed_lattice": {"at": "the zone-boundary point k = (0, 0.5, 1)", "slope_at_300_K_meV_per_K": 0.39, "zero_point_shift_meV": -15, "shift_at_300_K_meV": 79}, "frohlich_coupling": {"hole": 1.1, "electron": 0.87}, "frohlich_binding_meV": {"hole": 73, "electron": 56}, "frohlich_mass_m_e": {"hole": 0.55, "electron": 0.33}, "mean_electronic_permittivity": 9.1, "mean_static_permittivity": null, "mean_polar_phonon_meV": 65, "mean_phonon_meV": 36, "rms_displacement_along_one_axis_pm": {"N": {"0 K": 5.7, "300 K": 7.5}, "Sr": {"0 K": 3.7, "300 K": 7.1}, "Zr": {"0 K": 3.7, "300 K": 7.6}}, "volume_change_in_a_learned_potential_percent": {"0 K": 0.69, "300 K": 1.49}, "axes_change_at_300_K_in_a_learned_potential_percent": {"a": 0.51, "c": 0.45}}, "structure": {"cell": {"a": 3.373, "c": 17.751}, "sites": [["Sr", "3a", 0, 0, 0], ["Zr", "3b", 0, 0, 0.5], ["N", "6c", 0, 0, 0.2335]], "relaxed_in": "r²SCAN", "starting_structure": "a calculated one from the Materials Project"}, "ground_state": {"method": "r²SCAN", "program": "our DFT code", "energy_above_hull_meV_per_atom": 0, "band_gap_eV": 0.63, "magnetic_order": "none"}, "notes_on_the_results": {"notes": ["A second learned potential, PET-MAD, gives its own expansion, likewise of a structure that it relaxed, which moves the gap by +9 meV at 0 K and +21 meV at 300 K, with a slope of +0.055 meV/K.", "Halving that mesh moves the shifts at 0 and 300 K by 18 and 7 meV, and the slope by 0.04 meV/K.", "In VASP's runs for the vibrations, the gap between the wave vectors of the ground state's edges is 0.63 eV before any shift.", "The gap's slope is positive here, in all or at a fixed lattice, and we haven't shown that this method gets any gap's widening right. Such a slope can hang on soft vibrations, which depend on the functional.", "The static permittivity comes out at about 160, but a soft vibration makes it too large to be sure of, so it isn't among the values.", "The remaining notes are on the crystal's structure and ground state.", "At its size, the gap in r²SCAN is typically 20 to 40% too narrow, by our tests, and can be under half the real one."]}, "run_times": {"this_property": ["Our DFT code, r²SCAN single point, 8 runs (4 atoms): from 3 s (400 k-points) to 8 s (784 k-points) on 4 vCPUs (AMD EPYC), summing to 45 s.", "Our DFT code, r²SCAN DFPT permittivity and Born charges with their ground state (4 atoms, 400 k-points, 1,350-point k-mesh for the density and further k-points of its own for the field's response): 35 s on 4 vCPUs (AMD EPYC).", "The learned potential PET-OMAD, relaxation, and quasi-harmonic phonons in supercells (4-atom unit cell): 31 s on 4 vCPUs (AMD EPYC).", "Our DFT code, r²SCAN single point with band energies, 7 runs (4 atoms): from 4 s (400 k-points, bands at 59 k-points) to 7 s (392 k-points, bands at 56 k-points) on 4 vCPUs (AMD EPYC), summing to 37 s.", "The learned potential PET-MAD, relaxation, and quasi-harmonic phonons in supercells (4-atom unit cell): 51 s on 4 vCPUs (AMD EPYC)."]}}